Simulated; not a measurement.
{"formula": "TaTe2", "space_group": "C2/m", "property": "optical response and colour of a metal", "method": {"name": "r²SCAN+rVV10", "program": "dft", "known_error": "In our tests on 21 metals, its reflectance near 633 nm missed the measured one by 4 percentage points in the median, but by 19 to 28 in copper, TiN and AuAl₂, and in an earlier test by 38 in VN."}, "notes": ["The spectrum is that of independent particles, without local fields or spin–orbit coupling. The free electrons' damping isn't calculated, but taken as 0.1 eV. The transitions between bands are smeared by 0.1 eV, and their lifetimes, which would smooth peaks and dips, are left out.", "A reflectance is a flat surface's at normal incidence, and the colour is that of its mirror reflection in daylight. They and ε are means over polarisations. The film is free-standing and has that mean ε, and the sunlight is AM1.5G. The sphere is far smaller than the wavelength, and a value for a range is a mean over photon energy. The dip is the lowest clear local minimum from 390 to 750 nm, and its place is only rough.", "Local fields would change ε most for light polarised perpendicular to its layers.", "The remaining notes are on the crystal's structure and ground state.", "A crystal with this formula and space group has been made, but this one began from another, predicted structure, and needn't have the same arrangement of atoms."], "caution": "Some of these results are doubtful; see the notes after them.", "values": {"unscreened_plasma_energy_of_free_electrons_eV": null, "polarisation_of_plasmon_and_onset": "none, as they are those of the mean ε", "lowest_plasmon_eV": null, "interband_onset_eV": 0.37, "reflectance_percent": {"450 nm": 39, "550 nm": 38, "633 nm": 37, "650 nm": 37}, "permittivity_at_633_nm": {"ε1": 9.9, "ε2": 10}, "dip_in_reflectance": {"wavelength_nm": 610, "reflectance_percent": 36}, "interband_ε2": {"0.5 eV": 7.3, "0.75 eV": 11, "1 eV": 14, "1.25 eV": 14, "1.5 eV": 15, "2 eV": 9.9, "3 eV": 11, "5 eV": 12}, "colour_CIELAB": {"L*": 68, "a*": -2, "b*": -1, "C*": 2}, "sunlight_absorbed_by_an_opaque_piece_percent": 59, "daylight_through_a_10_nm_film_percent": 36, "width_of_hyperbolic_range_eV": 0.0, "absorption_of_a_small_sphere_in_water_um2_per_um3": {"400 to 700 nm": 9.1, "700 to 1350 nm": 3.7}, "mean_interband_ε2_from_800_to_2500_nm": 13}, "structure": {"cell": {"a": 13.166, "b": 3.659, "c": 7.365, "beta": 111.23}, "sites": [["Ta", "4i", 0.1179, 0, 0.0509], ["Te", "4i", 0.2148, 0, 0.7574], ["Te", "4i", 0.4746, 0, 0.7561]], "relaxed_in": "r²SCAN+rVV10", "starting_structure": "a calculated one from the Alexandria database"}, "ground_state": {"method": "r²SCAN+rVV10", "program": "dft", "energy_above_hull_meV_per_atom": 35, "magnetic_order": "none"}, "notes_on_the_results": {"notes": ["In this method it is a semimetal, whose few free carriers depend on how the Fermi level is smeared. Their plasma energy comes out under 0.1 eV, which is too rough to count as a value, and the plasmon gets none either.", "Up to 8 eV, the mean ε₂ of the transitions between bands has local peaks of 15 at 1.4 eV, 12 at 2.5 eV and 13 at 4.3 eV. It first reaches 1 at 0.37 eV.", "At 633 nm, by axis, ε is 8.4 + 12i along b, 9.1 + 5.0i at 40° from c and 12 + 14i at 19° from a. Depending on the polarisation, the reflectance runs from 29 to 43%, a contrast of 14 points.", "The absorption of a small sphere of it in water has no strong, clear peak between 0.5 and 5 eV, but rises to 37 μm² per μm³ by 5 eV. The sphere's plasmon needs ε₁ near −3.5 and a small ε₂.", "From 4.81 eV to 6.87 eV, ε₁ is negative for one polarisation and positive for another, and that is the widest of several such stretches. But to count as hyperbolic it has to be larger in size than ε₂ in both, and no such range is 0.05 eV wide. Within that stretch it comes nearest at 5.74 eV, where ε is −3.2 + 10i at 5° from a and 3.9 + 13i nearly perpendicular to the ab plane.", "The remaining notes are on the crystal's structure and ground state.", "The crystal lies 35 meV per atom above another structure of this formula, one from the Materials Project in space group C2/m too but with its atoms arranged differently.", "The ground state's bands, in r²SCAN+rVV10, touch or overlap only slightly, and that functional can close a real gap."]}, "run_times": {"this_property": ["r²SCAN+rVV10 single point with independent-particle optics (6 atoms, 200 k-points, 56 empty bands): 8.9 min on 4 vCPUs (AMD EPYC)."]}}